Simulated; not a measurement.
{"formula": "Ti3Fe8Al", "space_group": "R3m", "property": "orbital make-up of the electronic states", "method": {"name": "r²SCAN, with Löwdin's projections of the states", "program": "our DFT code", "known_error": "In our tests on 61 crystals, our DFT code and VASP agreed within 0.05 eV on a centre and 1 point on a share nine times in ten, but another choice of orbitals often changes a share by 10 to 60% of itself, and typically moves a centre by 0.1 eV, or by 0.3 for an early metal's d and 0.7 for a metal's p."}, "notes": ["Our DFT code projects the states on free atoms' orbitals, made orthogonal by Löwdin's method, and our own script averages over energy, so counts and shares are approximate.", "A shell's centre is the mean energy of the middle 80% of its filled states, over all its element's atoms, and its marks are the means around their 10% and 90% points. Its count includes its share of the bonds, so a formally empty shell has one too.", "Energies are from the Fermi level, and states are counted down to −12 eV, or −17 for Ti 3d and Al 3p. A shell may have gaps between its marks, so its centre is a mean and needn't be a level. Weight in a distant band can pull a mark far out, and the centre too.", "Densities of states are of both spins, and are converged to about 5%, except beside narrow peaks and in dips. Those at the Fermi level are averaged over about 0.1 eV, so beside a steep edge they take in its tail.", "The rest of the states lies in shells that aren't named, such as most elements' outer s, or in no orbital, as between the atoms. Most metals' empty p shells aren't projected on, so their neighbours' counts and shares take in part of that weight.", "The remaining notes are on the crystal's structure and ground state.", "r²SCAN puts the magnetic metals Cr, Fe and Co too low in energy beside many of their compounds, so one that has been made can seem unstable, most of all where that element is among its competing phases.", "r²SCAN can give a metal moments that are too large, or that the real one lacks, and can choose the wrong order."], "values": {"filled_shells": {"Ti 3d": {"electrons_per_atom": 2.9, "centre_eV": -1.98, "lower_mark_eV": -4.1, "upper_mark_eV": -0.6}, "Fe 3d": {"electrons_per_atom": 6.8, "centre_eV": -2.56, "lower_mark_eV": -4.4, "upper_mark_eV": -0.9}, "Al 3p": {"electrons_per_atom": 2.6, "centre_eV": -3.56, "lower_mark_eV": -5.9, "upper_mark_eV": -1.1}}, "states_at_the_fermi_level_per_eV_per_atom": 0.59, "mean_states_per_eV_per_atom_in_ranges_from_the_fermi_level": {"−1.5 to 0 eV": 1.08, "−0.3 to 0 eV": 0.46, "0 to 0.3 eV": 0.58, "0 to 1.5 eV": 0.89}, "shares_at_the_fermi_level_percent": {"Fe 3d": 54, "Ti 3d": 24, "Al 3p": 5, "the rest": 17}, "states_at_the_fermi_level_per_eV_per_atom_of_its_element": {"Ti 3d": 0.56, "Fe 3d": 0.48, "Al 3p": 0.35}}, "structure": {"cell": {"a": 4.803, "c": 23.574}, "sites": [["Ti", "3a", 0, 0, 0], ["Ti", "3a", 0, 0, 0.1269], ["Ti", "3a", 0, 0, 0.5037], ["Fe", "3a", 0, 0, 0.3138], ["Fe", "3a", 0, 0, 0.8139], ["Fe", "9b", 0.167, 0.833, 0.397], ["Fe", "9b", 0.1671, 0.8329, 0.8977], ["Al", "3a", 0, 0, 0.6268]], "relaxed_in": "r²SCAN", "starting_structure": "a guess, made by putting other elements into another crystal's structure, and relaxing or resizing it with learned potentials"}, "ground_state": {"method": "r²SCAN", "program": "our DFT code", "energy_above_hull_meV_per_atom": 8, "magnetic_order": "ferrimagnetic"}, "notes_on_the_results": {"notes": ["Within 1.5 eV of the Fermi level the density of states, per eV and atom and averaged over about 0.1 eV, is highest (2.17) at the lower end of that range. Within 1.5 eV of the Fermi level it is lowest (0.37) at −0.25 eV."]}, "run_times": {"this_property": ["Our DFT code, r²SCAN single point with density of states (12 atoms, 9×9×9 k-mesh, 16×16×16 k-mesh for the density of states, spin-polarised): 3.5 min on 16 vCPUs (Intel Xeon)."]}}